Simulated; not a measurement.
{"formula": "Li3Mn2TiSe6", "space_group": "C2/m", "property": "magnetic ground state among collinear orders", "method": {"name": "r²SCAN", "program": "dft", "known_error": "On metals of V to Ni other than oxides and halides in our tests, it told rightly whether a magnet has a net moment or is an antiferromagnet in 82 of 96, made strong magnets' net moments 14% too large on average, and gave moments to 13 of 22 that have no magnetic order. Its competing phases and elements may have used any of our builds. Put on one zero, their energies agreed within 0.13 meV per atom in nine of ten, but about one magnetic run in fifty ended in another state."}, "notes": ["The moments are spins alone, and a site's is that within a sphere whose radius is about 0.4 of its atom's shortest bond.", "A label such as Se1 counts that element's sites, in the structure's order.", "The polarisation is averaged over about 0.1 eV.", "Without a U, r²SCAN can turn an insulating sulfide or selenide with moments into a metal, as r²SCAN did GaV₄S₈ in our tests, though most such metals had no gap in HSE06 either.", "r²SCAN can give a metal moments that are too large, or that the real one lacks, and can choose the wrong order."], "caution": "Some of these results are doubtful; see the notes after them.", "values": {"magnetic_order": "ferromagnetic", "kind_of_order_is_decided_in_this_method": true, "net_moment_μB_per_formula_unit": 9.0, "magnetisation_T": 0.45, "site_moments_μB": {"Mn": 4.18, "Ti": 0.24, "Se1": -0.03}, "spin_polarisation_at_fermi_level_percent": 100, "whole_band_gap_of_the_insulating_spin_eV": 1.0, "list_of_orders": [{"order": "parallel spins", "energy_meV_per_magnetic_atom": 0}, {"order": "spins opposed in 2/3 of the Mn–Mn pairs at 3.75 Å and 3/4 at 6.68 Å", "energy_meV_per_magnetic_atom": 15.0}, {"order": "spins opposed in none of the Mn–Mn pairs at 3.75 Å and half at 6.68 Å", "energy_meV_per_magnetic_atom": 15.8}, {"order": "spins opposed in 2/3 of the Mn–Mn pairs at 3.75 Å and half at 6.68 Å", "energy_meV_per_magnetic_atom": 16.6}, {"order": "spins opposed in all of the Mn–Mn pairs at 3.75 Å and half at 6.68 Å", "energy_meV_per_magnetic_atom": 72}]}, "structure": {"cell": {"a": 6.489, "b": 11.267, "c": 6.679, "beta": 108.85}, "sites": [["Li", "2a", 0, 0, 0], ["Li", "4g", 0, 0.3316, 0], ["Mn", "4h", 0, 0.1666, 0.5], ["Ti", "2d", 0, 0.5, 0.5], ["Se", "4i", 0.2524, 0, 0.7331], ["Se", "8j", 0.241, 0.3372, 0.7339]], "relaxed_in": "r²SCAN", "starting_structure": "a calculated one from the Alexandria database"}, "ground_state": {"method": "r²SCAN", "program": "dft", "energy_above_hull_meV_per_atom": 13}, "notes_on_the_results": {"notes": ["By their coarse meshes of k-points, the list's energies can be several meV off.", "This is the lowest state found from 13 collinear starts. The list's distances and energies, per Mn, are from rougher runs with fewer k-points, on the structure relaxed from parallel spins. With the two compared states relaxed and with the full k-points, the best other state lies 6.5 meV per Mn higher. The list leaves out further states, from +23 up.", "It is a half-metal, with its gap in the minority spin."]}}